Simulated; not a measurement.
{"formula": "LaNiAuSn2", "space_group": "P4/nmm", "property": "Bader charges", "method": {"name": "r²SCAN, with Bader's analysis of the density", "program": "our DFT code", "known_error": "In our tests on over 100 crystals, our DFT code's and VASP's mean charges of an element differed by 0.01 e in the median, and by about 0.3 e at most, in perchlorates, where our DFT code's match a calculation with all the electrons."}, "notes": ["Sites are numbered by element in the order of the structure's list, and are given only where an element's atoms differ by 0.05 e or more.", "A Bader charge is not an oxidation state: in a salt it's usually smaller, and in an alloy it also counts how the atoms share the space.", "Our own script averages the atoms' charges, and gives any maximum of the density on a bond between two like atoms of a non-metal or metalloid to those atoms.", "Electrons between the atoms, as in an electride, count as an atom's unless the density has a maximum there.", "The values leave out spin–orbit coupling."], "values": {"mean_charges_e": {"La": 1.55, "Ni": -0.66, "Au": -0.88, "Sn": 0.0}, "charges_of_unlike_sites_e": {"Sn1": -0.1, "Sn2": 0.09}, "mean_basin_volumes_Å3": {"La": 23.0, "Ni": 16.9, "Au": 24.4, "Sn": 22.8}}, "structure": {"origin_choice": 2, "cell": {"a": 4.585, "c": 10.452}, "sites": [["La", "2c", 0.25, 0.25, 0.2518], ["Ni", "2c", 0.25, 0.25, 0.6109], ["Au", "2a", 0.75, 0.25, 0], ["Sn", "2b", 0.75, 0.25, 0.5], ["Sn", "2c", 0.25, 0.25, 0.8479]], "relaxed_in": "r²SCAN", "starting_structure": "a calculated one from the Open Quantum Materials Database"}, "ground_state": {"method": "r²SCAN", "program": "our DFT code", "energy_above_hull_meV_per_atom": 0, "magnetic_order": "none"}, "run_times": {"this_property": ["Our DFT code, r²SCAN single point with Bader charges (10 atoms, 384 k-points): 27 s on 4 vCPUs (AMD EPYC)."]}}